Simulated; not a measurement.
{"formula": "TiOBr", "space_group": "Pmmn", "property": "lattice thermal conductivity", "of": {"temperature_K": 300}, "method": {"name": "the phonons' Boltzmann equation with three-phonon, four-phonon and isotope scattering but none by spins, and wave-like tunnelling between branches, on forces from r²SCAN+U+rVV10", "program": "The DFT code, phono3py 4.13 and FourPhonon 1.3, with our own scripts for the force constants", "known_error": "In our test of r²SCAN+rVV10 near 300 K on 14 crystals of layers or chains, and none of molecules, it was typically a factor of 1.4 from the measured value, and mostly too high. None of those was a metal or a magnet, or held hydrogen."}, "notes": ["The conductivity is a mean over directions, for the perfect lattice as it is at 0 K, whether or not that survives to this temperature.", "The force constants were fitted to the forces in 76 randomly displaced supercells, with Born charges found by perturbation theory with PBEsol+U, on the crystal as relaxed in that, with a U of 4 eV on Ti.", "Across weak bonds the value is the least sure: in three layered crystals, other random supercells moved it by 11 to 24%, and the ratio of the best direction to the worst by up to 37%.", "The strongest bonds set the cubic forces' share, which says little of a loosely held atom.", "The carriers' medians are weighted by the heat that each mode carries, and that of the free path needn't be the product of the other two. These medians follow whichever modes still carry the heat, so more scattering can raise them.", "The carriers' speed along a direction is only its part that way, and the figures that name no direction are of the mean.", "Branches are counted from the lowest at each wavevector.", "The phonons' mesh has 2,023 wavevectors, and a listed mode's share of the heat is that of all its equivalent wavevectors together. The modes nearest Γ also stand for the longer waves that the mesh misses, so their shares, and those of the lowest frequencies, depend on the mesh. The four-phonon rates are sampled at random, so the lifetime and share of a mode that is scattered mostly that way can be far off.", "Tunnelling between branches is in the conductivity, and is left out of the shares of the heat and of the medians.", "The grains' walls are taken to scatter every phonon. The values by axis within one grain include tunnelling.", "The heat capacity and the diffusivity too are the vibrations' alone.", "Wavevectors q are in the reciprocal axes of the conventional cell.", "The remaining notes are on the crystal's structure and ground state.", "r²SCAN+U+rVV10 can choose the wrong magnetic order, or give one to a crystal that really has none.", "A U can give moments to a compound with one d electron that really has none, as it does the metal SrVO₃, and VO₂, whose ions really pair."], "caution": "Some of these results are doubtful; see the notes after them.", "structure": {"origin_choice": 2, "cell": {"a": 3.522, "b": 3.777, "c": 8.504}, "sites": [["Ti", "2a", 0.25, 0.25, 0.1107], ["O", "2b", 0.25, 0.75, 0.0495], ["Br", "2b", 0.25, 0.75, 0.6705]], "relaxed_in": "r²SCAN+U+rVV10 (U = 1.4 eV on Ti)", "starting_structure": "a measured one from the Crystallography Open Database"}, "values": {"conductivity_W_per_m_K": 9.4, "conductivity_by_axis_W_per_m_K": {"a": 12, "b": 15, "c": 1.3}, "isotopically_pure_conductivity_W_per_m_K": 9.6, "conductivity_in_100_nm_grains_W_per_m_K": 6.6, "conductivity_by_axis_within_one_100_nm_grain_W_per_m_K": {"a": 7.7, "b": 11, "c": 0.62}, "frequency_below_which_heat_is_carried_in_100_nm_grains_cm-1": {"50%": 104, "90%": 399}, "percent_of_heat_by_the_lowest_three_branches_in_100_nm_grains": 40, "lattice_thermal_diffusivity_mm2_per_s": 5.0, "isochoric_heat_capacity_MJ_per_m3_K": 1.87, "heat_carriers": {"median_free_path_nm": 23, "median_speed_km_per_s": 2.8, "median_lifetime_ps": 8.3, "percent_of_heat_capacity_that_carries_half_the_heat": 4.1}, "heat_carriers_along_the_best_direction": {"median_speed_km_per_s": 2.6, "median_lifetime_ps": 6.7, "percent_of_heat_capacity_that_carries_half_the_heat": 3.4}, "heat_carriers_along_the_worst_direction": {"median_speed_km_per_s": 1.5, "median_lifetime_ps": 67, "percent_of_heat_capacity_that_carries_half_the_heat": 0.08}, "frequency_below_which_heat_is_carried_cm-1": {"50%": 75, "90%": 334}, "percent_of_heat_by_frequency_cm-1": {"0 to 100": 60, "100 to 200": 18, "200 to 300": 9, "300 to 400": 6, "400 to 500": 2, "500 to 600": 3, "over 600": 2}, "percent_of_heat_by_branch": {"1": 13, "2": 20, "3": 20, "4": 10, "5": 7, "6": 3, "7 to 18": 27}, "modes_that_carry_the_most_heat": [{"branch": 2, "at": "q = (0, 1/17, 0)", "equivalent_wavevectors": 2, "frequency_cm-1": 17, "speed_km_per_s": 3.2, "lifetime_ps": 460, "percent_of_heat": 3.4}, {"branch": 2, "at": "q = (1/17, 0, 0)", "equivalent_wavevectors": 2, "frequency_cm-1": 18, "speed_km_per_s": 3.0, "lifetime_ps": 420, "percent_of_heat": 2.8}, {"branch": 3, "at": "q = (1/17, 0, 0)", "equivalent_wavevectors": 2, "frequency_cm-1": 27, "speed_km_per_s": 4.8, "lifetime_ps": 92, "percent_of_heat": 1.6}, {"branch": 3, "at": "q = (1/17, 0, 1/7)", "equivalent_wavevectors": 4, "frequency_cm-1": 31, "speed_km_per_s": 4.2, "lifetime_ps": 68, "percent_of_heat": 1.6}, {"branch": 2, "at": "q = (1/17, 0, 1/7)", "equivalent_wavevectors": 4, "frequency_cm-1": 20, "speed_km_per_s": 2.8, "lifetime_ps": 130, "percent_of_heat": 1.3}, {"branch": 2, "at": "q = (0, 1/17, 1/7)", "equivalent_wavevectors": 4, "frequency_cm-1": 21, "speed_km_per_s": 2.9, "lifetime_ps": 120, "percent_of_heat": 1.2}, {"branch": 3, "at": "q = (1/17, 1/17, 1/7)", "equivalent_wavevectors": 8, "frequency_cm-1": 40, "speed_km_per_s": 3.7, "lifetime_ps": 33, "percent_of_heat": 1.0}, {"branch": 2, "at": "q = (1/17, 1/17, 1/7)", "equivalent_wavevectors": 8, "frequency_cm-1": 29, "speed_km_per_s": 3.0, "lifetime_ps": 48, "percent_of_heat": 1.0}], "heat_capacity_weighted_anharmonic_linewidth_percent_of_frequency": 1.8, "cubic_forces_at_classical_thermal_displacements_percent_of_harmonic": 17, "four_phonon_percent_of_heat_carrying_phonons_scattering": 16, "tunnelling_percent_of_conductivity": 2}, "ground_state": {"method": "r²SCAN+U+rVV10", "program": "dft", "energy_above_hull_meV_per_atom": 0, "magnetic_order": "antiferromagnetic"}, "notes_on_the_results": {"notes": ["The forces are those of the antiferromagnetic state that was calculated, at 0 K. Its spins or orbitals then have less symmetry than the crystal, so the fit averages the force constants over their domains, and misses the harmonic forces by 1.6%. Heat that the spins carry is left out, and so is their scattering of phonons. That scattering would lower the lattice's part, above all where the spins are disordered. In our test at 300 K, MnF₂, MnO and MnTe, and NiO and Fe₂O₃ with a U, came out at 0.7 to 1.4 times their measured conductivities, but Cr₂O₃ at 3.4 times.", "The conductivity would be 30% higher without four-phonon scattering, and 4% lower in the relaxation-time approximation.", "Our own correction for the longest sound waves, which phono3py's mesh samples poorly, gives 8% of the conductivity.", "By the fitted force constants, the lowest optical mode at Γ is 56 cm⁻¹, moving the atoms mostly along b, with 100% of its kinetic energy on Br; and the lowest mode of the waves that double the cell, at q = (0, 0, 1/2), is 23 cm⁻¹, moving the atoms mostly along b, with 46% of its kinetic energy on Br, 41% on Ti and 13% on O. Under 40 cm⁻¹ the fit can be off by tens of cm⁻¹, and can hide a weak instability. A mode can be low because its atoms are heavy, so these shares needn't show which atom is held most loosely.", "A separate calculation of its harmonic spectrum, by frozen waves, found no imaginary mode at its own wavevectors.", "The remaining notes are on the crystal's structure and ground state.", "The crystal's relaxation began in space group P2_1/m with 12 atoms in the primitive cell, and ended within 0.03 Å of the higher symmetry of space group Pmmn."]}, "run_times": {"this_property": ["Drawing of randomly displaced supercells: 1 s on 4 vCPUs (AMD EPYC).", "r²SCAN+U+rVV10 single point, 80 runs (spin-polarised): from 14 s (36 atoms, 2×2×2 k-mesh) to 3.3 min (60 atoms, 24 k-points) on 16 vCPUs, summing to 76 min.", "PBEsol+U single point, 4 runs (12 atoms, spin-polarised): from 8 s (24 k-points, light settings) to 14 s (40 k-points) on 4 vCPUs (Intel Xeon), summing to 43 s.", "PBEsol+U search for the lowest filling of the orbitals, 2 runs (12 atoms, 12 k-points, spin-polarised, light settings): 5 to 37 s each on 4 vCPUs (Intel Xeon).", "PBEsol+U relaxation, 2 runs (12 atoms, spin-polarised): 16 s (168 k-points, 2 steps) and 34 s (40 k-points, 8 steps) on 16 vCPUs (Intel Xeon).", "PBEsol+U single point with band energies, 3 runs (12 atoms, 168 k-points, spin-polarised): from 13 s (bands at 51 k-points) to 25 s (bands at 155 k-points) on 16 vCPUs (Intel Xeon), summing to 54 s.", "PBEsol+U DFPT permittivity and Born charges with their ground state (12 atoms, 64 k-points, 64-point k-mesh for the field's response in a reduced basis, 240-point k-mesh for the sum of the electric susceptibility, spin-polarised): 4.5 min on 16 vCPUs (Intel Xeon).", "phono3py and FourPhonon, phonon Boltzmann transport with three-phonon scattering and randomly sampled four-phonon processes, after a fit of force constants to given forces (6 atoms, 2,023 three-phonon q-points): 3.2 min on 16 vCPUs (AMD EPYC).", "Together these used 23 vCPU-hours."]}}